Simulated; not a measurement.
{"formula": "Fe2P", "space_group": "Amm2", "property": "the elastic constants, and the bulk, shear and Young's moduli, in HSE06+D3", "method": {"name": "small strains in HSE06, starting from the crystal as relaxed in HSE06+D3", "program": "dft", "run_in": "HSE06+D3", "in_general": "The crystal is relaxed in HSE06, with D3 dispersion if its ground state is in HSE06+D3 or has layers, chains or molecules, and strained slightly along each independent direction, in its magnetic order. Each cell's atoms are relaxed on a coarse k-mesh, and r²SCAN's change of stress on a fine one corrects for that, except in magnetic, correlated or nearly gapless insulators. The moduli are Hill's means at 0 K. The DFT code relaxes the crystal and each strained cell's atoms, and gives the stresses. Our own scripts combine them and fit the constants.", "caveats": ["Those differ slightly, which adds to the error of any difference between the runs, and can by itself fail a check."]}, "caution": "Some of these results are doubtful; see the notes after them.", "structure": {"cell": {"a": 3.321, "b": 10.661, "c": 6.093}, "sites": [["Fe", "2a", 0, 0, 0], ["Fe", "2b", 0.5, 0, 0.3239], ["Fe", "4d", 0, 0.1923, 0.3558], ["Fe", "4e", 0.5, 0.1344, 0.7101], ["P", "2a", 0, 0, 0.5958], ["P", "4e", 0.5, 0.1685, 0.0735]], "relaxed_in": "HSE06+D3", "starting_structure": "a measured one from the Crystallography Open Database"}, "values": {"bulk_modulus_in_HSE06+D3_in_GPa": null, "shear_modulus_in_HSE06+D3_in_GPa": null, "Young's_modulus_in_HSE06+D3_in_GPa": null}, "notes_on_the_results": {"notes": ["There are no reliable elastic constants in HSE06+D3. A strained cell lies 26.4 meV per atom higher than it would if its stress were linear in the strain, so the stresses give no reliable elastic constants. That can happen where a strain lets an open shell's orbitals or spins settle into another state, or where the crystal is near an instability.", "A linear fit to the stresses all the same gives, in GPa, C₁₁ = 168, C₁₂ = 45.7, C₁₃ = 82.8, C₂₂ = 222, C₂₃ = 64.1, C₃₃ = 245, C₄₄ = 78.3, C₅₅ = 94.2, C₆₆ = 84.5 (atoms relaxed under strains of about 2%, x along a and y in the plane of a and b). Hill's mean of those gives a bulk modulus of 111 GPa and a shear modulus of 79.6 GPa. These numbers may be far off, and don't count as results."]}, "run_times": {"this_calculation": ["r²SCAN+rVV10 relaxation in a fixed cell for the elastic constants, 7 runs (18 atoms, 1,020 k-points, spin-polarised): from 37 min (8 steps) to 1.8 h (10 steps) on 16 vCPUs, summing to 7.8 h.", "HSE06+D3 relaxation in a fixed cell for the elastic constants, 7 runs (18 atoms, 20 k-points, spin-polarised): from 7.7 min (5 steps) to 39 min (6 steps) on 16 vCPUs, summing to 2.0 h.", "r²SCAN+rVV10 single point for the elastic constants, 13 runs (18 atoms, spin-polarised): from 10 s (20 k-points) to 16 s (30 k-points) on 4 vCPUs (AMD EPYC), summing to 2.8 min.", "r²SCAN+rVV10 single point for the elastic constants, 7 runs (18 atoms, 1,020 k-points, spin-polarised): 86 s to 6.3 min each on 16 vCPUs, summing to 29 min.", "HSE06+D3 single point for the elastic constants, 6 runs (18 atoms, 30 k-points, spin-polarised): 4.5 to 9.9 min each on 16 vCPUs, summing to 42 min.", "Together these used 176 vCPU-hours."]}}